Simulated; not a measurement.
{"formula": "CrNbN", "space_group": "P4/nmm", "property": "plasma frequency and Fermi velocity", "method": {"name": "r²SCAN", "program": "The DFT code and BoltzTraP2 26.3.1", "known_error": "In our tests on 28 metals, its plasma frequencies missed the measured ones by 13% in the median and were mostly too high, most of all in the magnets Fe and FeSn, at 1.7 and 2.6 times the measured."}, "notes": ["BoltzTraP2 interpolated the bands from 952 irreducible k-points. The sums over the Fermi surface are at 300 K, without spin–orbit coupling. The plasma frequency is Drude's, unscreened. All electrons are taken to have one mean free path λ, which isn't calculated. Correlations that make electrons heavier are left out.", "These are the figures of the magnetic order that is given, and can change much with that order.", "The remaining notes are on the crystal's structure and ground state.", "r²SCAN can give a metal moments that are too large, or that the real one lacks, and can choose the wrong order.", "r²SCAN puts the magnetic metals Cr, Fe and Co too low in energy beside many of their compounds, so this crystal's energy above the hull may be too high."], "structure": {"origin_choice": 2, "cell": {"a": 3.027, "c": 7.405}, "sites": [["Cr", "2c", 0.25, 0.25, 0.0894], ["Nb", "2c", 0.25, 0.25, 0.6746], ["N", "2c", 0.25, 0.25, 0.3636]], "relaxed_in": "r²SCAN", "starting_structure": "a measured one from the Crystallography Open Database"}, "values": {"plasma_frequency_eV": 4.81, "rms_fermi_velocity_1e5_m_per_s": 5.05, "resistivity_times_mean_free_path_1e-16_ohm_m2": 11.9, "lowest_plasma_frequency_eV": 0.84, "highest_plasma_frequency_eV": 5.87, "resistivity_times_mean_free_path_along_best_axis_1e-16_ohm_m2": 8.01, "resistivity_times_mean_free_path_along_worst_axis_1e-16_ohm_m2": 348}, "ground_state": {"method": "r²SCAN", "program": "dft", "energy_above_hull_meV_per_atom": 70, "magnetic_order": "antiferromagnetic"}, "notes_on_the_results": {"notes": ["The plasma frequency is 5.87 eV in the ab plane and 0.84 along c, with a root mean square of 4.81.", "The resistivity times λ is 8.01 × 10⁻¹⁶ Ω m² in the ab plane and 348 along c, with a harmonic mean of 11.9."]}, "run_times": {"this_property": ["r²SCAN single point with band energies, 8 runs (12 atoms, 648 k-points, spin-polarised): from 27 s (bands at 320 k-points) to 36 s (bands at 476 k-points) on 16 vCPUs, summing to 4.2 min.", "BoltzTraP2, band interpolation and Boltzmann transport, 4 runs (12 atoms, 16 bands): from 6 s (70 irreducible k-points) to 12 s (952 irreducible k-points) on 4 vCPUs (Intel Xeon), summing to 32 s.", "Together these used 70 vCPU-minutes."]}}